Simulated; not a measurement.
{"formula": "Y2MnIr3", "space_group": "R-3m", "property": "relaxed structure and formation energy", "method": {"name": "r²SCAN", "program": "dft", "known_error": "On magnetic metals in our tests, it missed measured formation enthalpies by 0.08 eV per atom and volumes by 2% on average. Its competing phases and elements may have used one too. Put on one zero, their energies agreed within 0.13 meV per atom in nine of ten, but about one magnetic run in fifty ended in another state."}, "notes": ["A learned potential took the relaxation's first steps, and DFT finished it. No distortion of lower symmetry was looked for, except any that an order of spins or orbitals brings, so the crystal may be unstable against one.", "The values with spin–orbit coupling rest on a further run, with no atom moved and the spins started along c. All the others leave it out.", "The hull is built from a list of measured and predicted phases of these elements, in the same method. Most of those were relaxed by a learned potential and then loosely by DFT, which in a few left the potential's cell as it was.", "In our tests the cohesive energies of 22 transition metals missed by 0.4 eV per atom on average, and a compound carries its elements' errors in proportion.", "The states at the Fermi level are averaged over about 0.1 eV.", "The formation energy is relative to hcp Y (ferromagnetic in r²SCAN, unlike the real metal; the moments lower that metal by about 40 meV per Y atom), antiferromagnetic δ-Mn (lower in r²SCAN than its usual form) and fcc Ir.", "r²SCAN can give a metal moments that are too large, or that the real one lacks, and can choose the wrong order."], "caution": "Some of these results are doubtful; see the notes after them.", "values": {"formation_energy_eV_per_atom": -0.827, "energy_above_hull_meV_per_atom": 0, "cohesive_energy_eV_per_atom": 6.3, "band_gap_eV": 0.0, "states_at_fermi_level_per_eV_per_atom": 0.52, "unenhanced_sommerfeld_coefficient_mJ_per_K2_per_mol_of_atoms": 1.24, "density_g_per_cm3": 12.62, "volume_Å3_per_atom": 17.75, "magnetic_order": "ferromagnetic", "kind_of_order_is_decided_in_this_method": true, "net_moment_μB_per_formula_unit": 3.09, "formation_energy_with_spin_orbit_eV_per_atom": -0.828, "band_gap_with_spin_orbit_eV": 0.0, "states_at_fermi_level_with_spin_orbit_per_eV_per_atom": 0.55, "dimensions_of_bonding": 3, "is_polar": false, "nearest_neighbours_Å": {"Mn–Ir": 2.59, "Y–Ir": 3.0}, "neighbours": {"Y": "9 Ir (3 at 3.00 and 6 at 3.15 Å), 4 Y (1 at 3.10 and 3 at 3.32 Å) and 3 Mn at 3.20 Å", "Mn": "6 Ir at 2.59 Å and 6 Y at 3.20 Å [icosahedron]", "Ir": "2 Mn at 2.59 Å, 4 Ir at 2.74 Å and 6 Y (2 at 3.00 and 4 at 3.15 Å) [icosahedron]"}, "lowest_mixture_of_other_formulas": [{"formula": "Y2MnIr2", "space_group": "Immm", "share_of_atoms": 0.5, "formation_energy_eV_per_atom": -0.789, "structure_is_from": "Alexandria"}, {"formula": "YIr2", "space_group": "Fd-3m", "share_of_atoms": 0.4, "formation_energy_eV_per_atom": -0.872, "structure_is_from": "the Materials Project"}, {"formula": "Mn2Ir", "space_group": "Cmcm", "share_of_atoms": 0.1, "formation_energy_eV_per_atom": -0.408, "structure_is_from": "Alexandria"}], "energy_above_that_mixture_meV_per_atom": -43}, "structure": {"cell": {"a": 5.481, "c": 12.281}, "sites": [["Y", "6c", 0, 0, 0.3739], ["Mn", "3a", 0, 0, 0], ["Ir", "9d", 0.5, 0, 0.5]], "relaxed_in": "r²SCAN", "before_relaxation": {"source": "a guess, made by putting other elements into another crystal's structure, and relaxing or resizing it with learned potentials", "space_group": "R-3m", "cell": {"a": 5.489, "c": 12.28}, "sites": [["Y", "6c", 0, 0, 0.3744], ["Mn", "3a", 0, 0, 0], ["Ir", "9d", 0.5, 0, 0.5]]}}, "notes_on_the_results": {"notes": ["Learned potentials relaxed some other structures of this formula and put them higher, and DFT didn't calculate them, so one may still be lower. The nearest is in space group P6_3/mmc, and is estimated to lie about 15 meV per atom higher.", "The relaxed crystal is itself among the listed phases, one built by analogy with a form of Y₂NiIr₃."]}, "run_times": {"relaxation_and_ground_state": ["The learned potential PET-OMat, first guess at the structure, which DFT may not use (6 atoms): 13 s on 4 vCPUs (AMD EPYC).", "r²SCAN single point, 6 runs (spin-polarised): from 10 s (6 atoms, 108 k-points) to 22 s (6 atoms, 1,024 k-points) on 4 vCPUs (AMD EPYC), summing to 82 s.", "r²SCAN single point, 5 runs (spin-polarised): from 14 s (12 atoms, 256 k-points, light settings) to 68 s (24 atoms, 256 k-points) on 16 vCPUs (AMD EPYC), summing to 2.8 min.", "r²SCAN relaxation, 3 runs (spin-polarised): from 12 s (6 atoms, 7×7×7 k-mesh, 6 steps) to 46 s (24 atoms, 98 k-points, 4 steps) on 16 vCPUs (AMD EPYC), summing to 84 s.", "r²SCAN single point with band energies (6 atoms, 1,024 k-points, bands at 247 k-points, spin-polarised): 15 s on 16 vCPUs (AMD EPYC).", "r²SCAN single point with density of states (6 atoms, 243 k-points, 1,944-point k-mesh for the density of states, spin-polarised): 10 s on 16 vCPUs (AMD EPYC).", "r²SCAN+SOC single point with density of states (6 atoms, 243 k-points, 1,944-point k-mesh for the density of states): 61 s on 16 vCPUs (AMD EPYC).", "Together these used 97 vCPU-minutes."]}}